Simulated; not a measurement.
{"formula": "TiPd3Pt4", "space_group": "I4/mmm", "property": "electric field gradients and quadrupole couplings", "method": {"name": "r²SCAN", "program": "our DFT code", "known_error": "These runs use's own PAW data, which differ from the ground state's."}, "notes": ["The gradients are for atoms at rest. Vzz is the tensor's principal value of largest size. A coupling is the size of eQVzz/h, for the isotope's tabulated quadrupole moment Q (Stone, IAEA, INDC(NDS)-0833, 2021). A site's number counts its element's sites in the structure's order.", "Spin–orbit coupling is left out, which can move the gradients at and beside Pt. In our tests it moved some heavy elements' by next to nothing, and Bi's in Bi₂Se₃ by over half.", "We haven't compared a gradient at Pt with measurement, so the known error doesn't cover it."], "caution": "Some of these results are doubtful; see the notes after them.", "structure": {"cell": {"a": 3.913, "c": 15.703}, "sites": [["Ti", "2a", 0, 0, 0], ["Pd", "2b", 0, 0, 0.5], ["Pd", "4e", 0, 0, 0.2523], ["Pt", "8g", 0, 0.5, 0.1206]], "relaxed_in": "r²SCAN", "starting_structure": "a calculated one from the Alexandria database"}, "values": {"sites": {"Ti": {"Vzz_1e21_V_per_m2": -1.46, "asymmetry": 0.0, "isotope": "49Ti", "quadrupole_coupling_size_MHz": 8.74, "highest_NQR_line_MHz": 1.87}, "Pd1": {"Vzz_1e21_V_per_m2": -4.82, "asymmetry": 0.0, "isotope": "105Pd", "quadrupole_coupling_size_MHz": 77.0, "highest_NQR_line_MHz": 23.1}, "Pd2": {"Vzz_1e21_V_per_m2": 0.56, "asymmetry": 0.0, "isotope": "105Pd", "quadrupole_coupling_size_MHz": 8.93, "highest_NQR_line_MHz": 2.68}, "Pt": {"Vzz_1e21_V_per_m2": -5.56, "asymmetry": 0.04, "Vzz_axis": "at right angles to c"}}}, "ground_state": {"method": "r²SCAN", "program": "our DFT code", "energy_above_hull_meV_per_atom": 5, "magnetic_order": "none"}, "notes_on_the_results": {"notes": ["Among the atoms of Pt, Vzz lies along 2 different directions.", "By Löwdin's projections in our DFT code, Pt's d orbitals hold 8.98 electrons, and dxy + dx²−y² − (dxz + dyz)/2 − dz² is +0.03, with z along the axis of Vzz. These counts move charge from anions to cations, so they compare only between sites with like neighbours, and to about 0.03 electron. A positive imbalance makes Vzz more positive, but uneven p orbitals, which aren't counted, often outweigh it.", "The gradient at Pd1, Pd2 and Pt is what is left of large parts that cancel. In our repeats of gradients over 0.3 × 10²¹ V/m² that passed our other checks, our DFT code's and VASP's sizes differed by over a quarter at 3 of 36 sites of Pd.", "At Ti, Pd1 and Pd2, a coarser mesh of k-points may change the gradient by up to a quarter, or by 0.04 × 10²¹ V/m² where it is small."]}, "run_times": {"this_property": ["Our DFT code, r²SCAN single point with electric field gradients (8 atoms, 3,456 k-points): 1.8 min on 4 vCPUs (Intel Xeon).", "Our DFT code, r²SCAN single point with electric field gradients on a coarser k-mesh as a check (8 atoms, 1,600 k-points): 32 s on 4 vCPUs (Intel Xeon).", "Our DFT code, r²SCAN single point (8 atoms, 800 k-points): 27 s on 4 vCPUs (AMD EPYC).", "Together these used 11 vCPU-minutes."]}}